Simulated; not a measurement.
{"formula": "KNp(SO4)2", "space_group": "P-1", "property": "magnetic ordering temperature, exchange couplings and magnons", "method": {"name": "r²SCAN+U (U = 1 eV on Np) fit to collinear orders' energies, with a classical Monte Carlo", "program": "The DFT code and UppASD 6.0.2", "known_error": "Our tests had too few crystals with such spins to give its error."}, "notes": ["These values belong to the calculated collinear order, which may well not be the real one, and another order would have others.", "The couplings are from the energies of collinear orders, with the relaxed crystal held. 18 runs were made, in cells of up to 48 atoms. The k-meshes have 16 to 32 points.", "The Curie–Weiss temperature is much rougher than an ordering temperature, and can have the wrong sign where couplings compete.", "With the same couplings, quantum spins S would have mean-field and Curie–Weiss temperatures (S + 1)/S times as large as these classical ones.", "With a U the couplings and magnons may still be too strong. Classical spins order too low, which can hide that in the temperature.", "The remaining notes are on the crystal's structure and ground state.", "The ground state's moments on neptunium are the spins alone, without the orbital moments that spin–orbit coupling brings. The real moments on neptunium, and their order, may be quite different, or they may vanish.", "With spin–orbit coupling a gap in r²SCAN+U is usually too narrow, so it needn't be nearer the real one than the gap without.", "r²SCAN+U can choose the wrong magnetic order, or give one to a crystal that really has none."], "caution": "The crystal's structure or ground state is in some doubt; see the notes after the results.", "values": {"curie_temperature_K": null}, "structure": {"cell": {"a": 5.44, "b": 7.008, "c": 8.392, "alpha": 86.29, "beta": 88.02, "gamma": 88.44}, "sites": [["K", "2i", 0.2479, 0.3479, 0.1808], ["Np", "2i", 0.318, 0.1802, 0.697], ["S", "2i", 0.2239, 0.6928, 0.5471], ["S", "2i", 0.2408, 0.8274, 0.0706], ["O", "2i", 0.0153, 0.7158, 0.1039], ["O", "2i", 0.0273, 0.2263, 0.4789], ["O", "2i", 0.2152, 0.549, 0.6823], ["O", "2i", 0.2313, 0.9253, 0.9109], ["O", "2i", 0.269, 0.9611, 0.1988], ["O", "2i", 0.327, 0.6108, 0.401], ["O", "2i", 0.3912, 0.8513, 0.5794], ["O", "2i", 0.4614, 0.6961, 0.0776]], "relaxed_in": "r²SCAN+U (U = 1 eV on Np)", "starting_structure": "a measured one from the Crystallography Open Database"}, "ground_state": {"method": "r²SCAN+U", "program": "dft", "energy_above_hull_meV_per_atom": 0, "magnetic_order": "ferromagnetic", "kind_of_order_is_decided_in_this_method": false}, "notes_on_the_results": {"notes": ["Because of the f moments of Np, none of the figures below is given as a value.", "They are fitted to E = −Σ J e·e over pairs of unit vectors, so a positive J favours parallel spins. There are 7 couplings, out to 6.5 Å, which take in those of longer bonds. Of the couplings, 1 is too small to tell from none, and taken as none. The fit misses the energies by 0.01 meV per spin, where those energies span 0.29 meV per spin. The spins are Np 4.0 μB, by the orders' net moments. Spin–orbit coupling is left out, and the functional describes the f moments of Np badly, so what follows may be far from the truth.", "The chief couplings in meV, each with the first atom's number of such neighbours: Np–Np +0.07 (1 at 4.65 Å), +0.06 (2 at 5.44 Å), +0.03 (1 at 5.75 Å), +0.04 (1 at 5.91 Å), +0.06 (1 at 6.41 Å), +0.05 (1 at 6.47 Å).", "All of one atom's couplings add up to: Np +0.36 meV.", "In the model this order is stable against every small turn, so no spiral, canting or other order lies lower.", "In a classical Monte Carlo (UppASD) it orders at 1.00 K, against 1.4 K in mean field. The Curie–Weiss temperature is +1.4 K.", "Magnons, by UppASD's linear spin-wave theory without anisotropy: their band is 0.30 meV wide, and the stiffness D of ħω = Dq² is 0.83 meV Å², the geometric mean of three principal values that run from 0.33 to 1.3. That is an exchange stiffness A of 0.01 pJ/m.", "The remaining notes are on the crystal's structure and ground state.", "The magnetic order is undecided, since the lowest states are too close to rank with confidence.", "The gap depends on the order: in r²SCAN+U and on the same k-points, another state, with opposed spins and no net moment, has a gap that is 0.06 eV wider."]}, "run_times": {"this_property": ["r²SCAN+U single point, 18 runs (spin-polarised): from 25 s (24 atoms, 32 k-points) to 1.7 min (48 atoms, 3×3×3 k-mesh) on 16 vCPUs (AMD EPYC), summing to 20 min.", "UppASD, classical Heisenberg Monte Carlo temperature scan with the model's ground state and spin waves (2 spins and 7 couplings per cell, supercells of some thousands of spins): 15 s on 16 vCPUs (Intel Xeon).", "Together these used 5.4 vCPU-hours."]}}